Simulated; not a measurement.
{"step": "CHCC* → CH* + C2*", "face": "IrSi(011)", "about": "Part of a network of reactions for the thermal atomic layer deposition of IrSi on itself. The slab was cut from the crystal at rev-vdW-DF2's lattice (a = 5.556, b = 3.295, c = 6.265 Å), and is 7.4 Å thick, with its lowest 50% of atoms held and Si outermost. In rev-vdW-DF2 it had the lowest surface energy, by only 1 to 3%, of 38 endings of 9 low-index faces that aren't polar, each in its smallest cell, at chemical potentials midway between those of the film's equilibria with its two neighbouring solids. In rev-vdW-DF2's tests of this slab with Cl, CO and an adatom, a finer k-mesh than the energies' moved an energy of adsorption by up to 0.03 eV (1.6%), and more held layers by 0.07 eV (4.1%), where the percentages are of those energies' mean size.", "method": "Plane-wave PAW DFT in our DFT code. rev-vdW-DF2 made the structures and vibrations, from starts that learned potentials proposed, and r²SCAN+rVV10, optB88-vdW and RPBE are single points on those structures. optB88-vdW is close kin to rev-vdW-DF2, so their agreement shows little, and RPBE has no dispersion, so it binds large fragments too weakly. A star marks what is adsorbed. Each fragment is alone in its cell on a clean face, where a film that grows is crowded and rough. Energies are electronic, with no zero-point energy unless they say so. The slab is Ir48Si48, with its lowest 48 atoms held, in a cell of 1.57 nm² by 22.5 Å, with a dipole correction. Its k-mesh is 2×2 shifted for structures and 2×2 shifted for energies, which are extrapolated from a Gaussian smearing of 0.2 eV. Each energy had a search for lower electronic states. rev-vdW-DF2's also tested for a magnet, and the other methods have spin only where it found one. Wavenumbers are with the slab held still, so by the reduced mass the stretch of a bond to one of its atoms is too low, by up to about half where that atom is much the lighter. Reactants and products are each at their lowest found, and apart, from runs that aren't among those timed here. Atoms count as bonded within 1.22 times the sum of their covalent radii plus 0.1 Å, and hollows of different stacking aren't told apart.", "search": "The learned potential PET-MAD began 18 scans and 40 guesses with the bonds half made, and refined the lowest, which it also tried at 24 other places. Another learned potential climbed from 32 copies of the lowest tops. DFT tried 2 of the lowest paths, and a lower one may exist. Moves between sites and conformers are taken to be faster than the step. One calculator jumped between all these structures, which is the likely cause of any warning on its trajectory's energy.", "known_errors": ["Against 15 barriers of small molecules on Ru, Rh, Ir and NiAl, derived from measurements (three are those of functionals that match molecular beams, one of them RPBE), the mean absolute error was 0.41 eV (46% of the mean size) in rev-vdW-DF2, 0.50 (55%) in r²SCAN+rVV10, 0.35 (39%) in optB88-vdW and 0.16 (18%) in RPBE. On average rev-vdW-DF2 put the 7 from the gas 0.56 eV (77%) too low, the 5 splittings on the surface 0.29 eV (31%) too low and the 3 recombinations 0.28 eV (22%) too high. In rev-vdW-DF2, 29 differences between them of over 0.2 eV (0.87 on average) were 58% off, and 86% had the right sign. So rev-vdW-DF2 missed our pass mark (0.2 eV and 25%, with differences under 50% off and 85% right in sign). RPBE met it. Trends between faces are barely tested. No measured case had a halogen, a precursor or a large ligand, or was on Mo or a silicide.", "A random 162 steps were searched again on PET-MAD alone, about three times as hard and from another seed. In rev-vdW-DF2 its top was over 0.1 eV lower (about 14% of a typical barrier) in 24, and that much higher in 11. Only 10 of the lower ones were converged saddles that lead to the products, and those were at most 0.5 eV lower.", "As a test of the program alone, VASP made r²SCAN+rVV10 single points on the same structures for 1099 steps of smaller fragments without spin. Its barriers differed from our DFT code's by a mean 0.004 eV (0.6% of their mean size), and by at most 0.03."], "outcome": "The top is a saddle that was converged on DFT's forces, with a negative curvature along its mode. DFT relaxations from its two sides gave the structures before and after it. Those could stop at 0.05 eV/Å, so either may be a shelf and no true minimum.", "top_above_the_reactants_eV": {"rev-vdW-DF2": 1.5, "r²SCAN+rVV10": 1.57, "optB88-vdW": 1.47, "RPBE": 1.51, "range": "0.10 eV, 7% of their mean size (0.10 eV without RPBE)"}, "reaction_energy_eV": {"rev-vdW-DF2": 0.92, "r²SCAN+rVV10": 0.99, "optB88-vdW": 0.82, "RPBE": 0.88, "range": "0.17 eV, 19% of their mean size (0.17 eV without RPBE)", "signs": "agree"}, "rates": {"about": "By transition-state theory, at kT/h over the highest in free energy of the top and the two sides, with no tunnelling, diffusion or count of equivalent paths. Where two fragments meet, a constant is per site, and is to be multiplied by both coverages. The adsorbate's atoms vibrate harmonically on a rigid slab, with imaginary modes and those under 50 cm⁻¹ raised to that, which understates the entropy of what is loosely bound.", "°C": [200, 300, 400], "forward": {"rev-vdW-DF2_zero_point_change_to_the_top_eV": -0.04, "rev-vdW-DF2_prefactor_over_the_top_at_300_°C_per_s": "4.6e+12", "log10_rate_constant_per_s": {"rev-vdW-DF2": [-2.9, -0.1, 1.8], "r²SCAN+rVV10": [-3.7, -0.8, 1.2], "optB88-vdW": [-2.6, 0.1, 2.0], "RPBE": [-3.0, -0.2, 1.7], "range": [1.1, 0.9, 0.8], "range_without_RPBE": [1.1, 0.9, 0.8]}}, "backward": {"rev-vdW-DF2_zero_point_change_to_the_top_eV": -0.02, "rev-vdW-DF2_prefactor_over_the_top_at_300_°C_per_s": "6.3e+12", "log10_rate_constant_per_s": {"rev-vdW-DF2": [6.9, 7.9, 8.7], "r²SCAN+rVV10": [6.8, 7.9, 8.6], "optB88-vdW": [6.0, 7.3, 8.1], "RPBE": [6.3, 7.5, 8.3], "range": [0.9, 0.6, 0.6], "range_without_RPBE": [0.9, 0.6, 0.6]}}}, "in_rev-vdW-DF2": {"apart": {"CHCC*": "C to 2 Ir and 1 Si; C to 1 Ir; C to 1 Ir and 1 Si", "CH*": "C to 2 Ir and 1 Si", "C2*": "C to 2 Ir; C to 1 Ir and 1 Si"}, "along_the_path": {"before": {"eV_against_the_top_on_the_structures_mesh": -0.94, "parting_C2–C3_Å": 1.38, "bonded": "C to 1 Ir and 1 Si; C to 1 Ir; C to 2 Ir and 1 Si"}, "top": {"eV_against_the_top_on_the_structures_mesh": 0.0, "parting_C2–C3_Å": 1.96, "bonded": "C to 1 Ir and 1 Si; C to 1 Ir; C to 2 Ir and 1 Si"}, "after": {"eV_against_the_top_on_the_structures_mesh": -0.5, "parting_C2–C3_Å": 2.64, "bonded": "C to 1 Ir and 1 Si; C to 2 Ir; C to 2 Ir and 1 Si"}}, "at_the_top": {"bonds_to_the_slab_Å": {"C1–Si(s)": [1.83], "C1–Ir(s)": [2.34], "C2–Ir(s)": [1.96], "C3–Si(s)": [1.89], "C3–Ir(s)": [2.11, 2.27]}, "own_bonds_Å": {"C1–C2": 1.29, "C3–H4": 1.09}, "bader_charge_e": -1.82, "bader_charges_e": {"C1": -0.78, "C2": -0.28, "C3": -0.87, "H4": 0.11}, "work_function_eV": {"clean": 4.95, "with_it": 4.9}, "d_band_centre_of_the_bonded_atoms_when_clean_eV": -2.1, "largest_move_of_a_slab_atom_Å": 0.36, "wavenumbers_cm-1": "414i 279 342 370 447 452 568 635 707 881 1636 3054", "structure_Å": "C1 0.00 0.00 1.18; C2 -0.98 0.82 0.96; C3 -2.92 0.57 0.89; H4 -2.88 0.18 1.91; Ir(s) 0.83 0.90 -0.82; Si(s) 0.62 -1.41 0.18; Ir(s) -1.73 1.99 -0.42; Ir(s) -3.41 -0.53 -0.83; Si(s) -4.25 1.77 0.28"}}, "run_times": ["a search for a fragment's poses with the learned potential PET-MAD (100 atoms): 383 s on 16 vCPUs (AMD EPYC).", "a search for a step's saddles with the learned potential PET-MAD (100 atoms): 757 s on 16 vCPUs (Intel Xeon).", "rev-vdW-DF2 search for a saddle and its ends in our DFT code, with the learned potential PET-MAD choosing the steps (100 atoms): 1,576 s on 16 vCPUs (Intel Xeon).", "rev-vdW-DF2 relaxation of a slab in our DFT code (96 atoms): 55 s on 16 vCPUs (AMD EPYC).", "rev-vdW-DF2 single point on a slab in our DFT code, with a search for lower electronic states, 3 runs (96 to 100 atoms): 24 to 241 s each on 16 vCPUs (AMD EPYC).", "r²SCAN+rVV10 single point on a slab in our DFT code, with a search for lower electronic states, 2 runs (96 to 100 atoms): 126 to 147 s each on 16 vCPUs (AMD EPYC).", "optB88-vdW single point on a slab in our DFT code, with a search for lower electronic states, 2 runs (96 to 100 atoms): 24 to 52 s each on 16 vCPUs (AMD EPYC, Intel Xeon).", "RPBE single point on a slab in our DFT code, with a search for lower electronic states, 2 runs (96 to 100 atoms): 22 to 76 s each on 16 vCPUs (AMD EPYC, Intel Xeon).", "searches for saddles and their ends with a learned potential, and not DFT (100 atoms): 18 s on one shared H100.", "rev-vdW-DF2 force constants of an adsorbate by finite differences in our DFT code (100 atoms): 410 s on 16 vCPUs (AMD EPYC)."]}